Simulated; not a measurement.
{"material": "amorphous Ge₂₀Se₄₂Te₃₈", "nominal_atomic_percent": {"Ge": 20.0, "Se": 42.0, "Te": 38.0}, "how_its_cells_were_made": "A learned potential (a NEP) cooled 6 melts of about 100 atoms (starting temperature 1200 K) at 0.7 K/ps, under 0.3 GPa, and another, PET-MAD, annealed them. VASP, in r²SCAN+rVV10 without spin, then relaxed each glass's atoms and volume at 0 K. The melts were cooled under a load, which was chosen to bring six trial glasses near their measured densities. So fast a quench leaves more disorder than a real glass has, and the composition may really crystallise or unmix.", "cell": "Number 2 of 6. One cell's values scatter about the glass's.", "atoms_in_the_cell": {"Ge": 20, "Se": 42, "Te": 38}, "structure": {"method": "A learned potential's quench, last relaxed in r²SCAN+rVV10 by our DFT code.", "cubic_cell_side_angstrom": 14.842, "positions_angstrom": {"Ge": [[12.49, 2.64, 6.69], [6.09, 6.13, 10.94], [2.39, 12.38, 4.96], [3.46, 4.67, 8.94], [13.24, 0.56, 0.95], [11.62, 3.5, 10.33], [11.51, 5.21, 2.93], [8.75, 1.68, 11.38], [6.98, 10.11, 7.47], [5.28, 0.61, 11.89], [3.73, 9.84, 4.03], [14.17, 1.0, 9.44], [7.31, 1.19, 8.78], [12.01, 13.13, 8.82], [6.15, 9.78, 10.37], [1.37, 12.94, 8.82], [14.69, 10.66, 10.37], [14.4, 12.11, 2.66], [9.82, 11.79, 7.16], [12.12, 2.75, 3.01]], "Se": [[10.69, 11.3, 9.4], [11.01, 5.82, 10.29], [11.11, 1.84, 4.96], [2.17, 11.0, 9.93], [8.09, 5.93, 4.72], [4.31, 4.56, 11.21], [14.05, 11.57, 12.46], [5.1, 0.61, 9.49], [10.79, 2.47, 12.33], [7.3, 1.09, 13.16], [7.82, 3.25, 9.86], [13.08, 6.65, 2.06], [13.95, 8.21, 7.81], [3.52, 9.73, 1.63], [2.09, 2.91, 8.28], [4.81, 9.97, 8.39], [14.07, 0.88, 7.07], [11.1, 13.77, 6.77], [8.9, 14.67, 9.91], [14.5, 7.43, 13.96], [10.69, 2.89, 8.22], [13.38, 13.04, 0.73], [2.35, 6.7, 9.49], [6.71, 6.48, 8.67], [2.06, 13.91, 6.78], [12.39, 14.69, 10.51], [1.51, 10.21, 5.01], [14.23, 1.56, 2.87], [7.64, 5.13, 12.53], [1.29, 14.76, 10.31], [4.7, 11.95, 4.64], [5.44, 8.2, 11.97], [10.09, 10.03, 5.72], [1.48, 13.49, 3.05], [12.97, 11.71, 4.48], [7.17, 8.99, 5.4], [8.22, 9.17, 9.34], [7.54, 12.4, 7.4], [14.09, 11.88, 8.28], [13.82, 8.48, 10.11], [14.36, 1.39, 13.87], [14.02, 3.26, 10.18]], "Te": [[10.53, 12.53, 13.03], [7.48, 1.27, 6.18], [4.93, 0.24, 6.29], [14.75, 5.19, 12.83], [1.41, 11.06, 13.76], [2.62, 14.84, 14.77], [10.79, 1.37, 1.24], [1.55, 6.85, 3.75], [9.4, 8.76, 2.15], [10.62, 5.89, 5.31], [4.53, 12.95, 12.43], [9.94, 11.86, 2.58], [0.64, 3.54, 0.14], [7.91, 3.87, 3.23], [1.82, 8.52, 12.93], [14.65, 9.7, 1.69], [6.18, 0.78, 2.66], [3.24, 2.5, 5.88], [0.87, 4.27, 4.51], [8.84, 13.05, 0.25], [7.93, 13.23, 3.71], [13.75, 4.94, 6.38], [3.41, 2.06, 13.07], [4.85, 7.81, 5.16], [5.83, 10.48, 0.87], [7.17, 8.03, 0.64], [3.89, 2.5, 2.71], [1.68, 7.92, 7.39], [2.43, 6.0, 1.26], [12.75, 9.08, 3.7], [11.26, 8.77, 0.01], [5.16, 13.93, 0.51], [5.48, 4.63, 7.33], [6.9, 11.99, 11.43], [4.93, 4.99, 2.03], [9.86, 6.36, 12.5], [9.47, 5.05, 1.26], [9.94, 9.82, 12.71]]}}, "density": {"method": "The volume that VASP's r²SCAN+rVV10 gave after the learned potential's quench.", "known_error": "It was about 4% under the measured density in 32 chalcogenide glasses and films.", "g_per_cm3": 4.88}, "thermal_conductivity": {"method": "Calculated by the harmonic theory of Allen and Feldman, in r²SCAN+rVV10 without spin, by our plane-wave PAW DFT code. That relaxed the cell's atoms again at its volume, to 0.003 eV/Å, and found its force constants by perturbation theory, at 300 eV and Γ. They were interpolated to 4×4×4 wavevectors. The long-ranged forces of the Born charges are left out in this cell, where the filled and empty levels at that k-point, which may be a defect's, lie within 0.5 eV, and the levels there are smeared by 0.05 eV. A mode's diffusivity sums its couplings to the others by the heat flux, and we gave that sum's delta function a Gaussian's standard deviation of 0.32 meV, which is four spacings of the lower half of the modes. The modes have Bose–Einstein statistics, and the structure is frozen at every temperature. Anharmonicity, the long free paths of sound waves, any electrons' heat and a film's interfaces are left out.", "known_error": "It usually reads low, and it failed its check on changes. For about 35 chalcogenide glasses and films at room temperature, it gave a median of about 0.75 of the measured value, and 0.6 to 1.15 for eight in ten. Most bulk selenides read about 0.7, as did Ge₂Sb₂Te₅, the best-measured film, while one laboratory's films and two Te-rich glasses mostly read high. It followed the changes among bulk Ge–Ga–Se glasses, but among like tellurides it did worse than assuming none. Other temperatures are unchecked, and many such glasses soften or crystallise below 600 K.", "at_300_k_w_per_m_k": 0.118, "along_x_y_and_z_at_300_k_w_per_m_k": [0.116, 0.14, 0.0966], "by_temperature_w_per_m_k": {"100 K": 0.11, "150 K": 0.115, "200 K": 0.116, "250 K": 0.117, "300 K": 0.118, "400 K": 0.118, "500 K": 0.118, "600 K": 0.118}}, "run_times": ["r²SCAN+rVV10 relaxation, perturbation theory and Allen–Feldman sums in our DFT code (100 atoms): 2,602 s on 16 vCPUs (AMD EPYC)."]}